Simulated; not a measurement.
{"material": "amorphous Sm₀.₉Nb₀.₁O₁.₆ on GaN", "family": "amorphous insulators on GaN and silicon carbide", "design": {"channel": "GaN", "host": "Sm", "guest": "Nb", "share": 0.1, "nitrogen": 0}, "what": "one periodic stack of amorphous Sm₀.₉Nb₀.₁O₁.₆ and GaN(0001), with two interfaces", "formula": "Ga120Nb4Sm36H18N120O73", "method": "Quenched from the melt with the learned potential PET-MAD, and partly relaxed in r²SCAN (our DFT code) with the channel's inner planes held. The barriers use this stack's line-up, HSE06 edges for the channel, and dielectric-dependent PBE0 edges for the vibrating glass. The channel is two mirrored halves, whose backs are capped with hydrogen and face each other across a gap.", "check_against_measurements": {"summary": "Barriers for holes were compared with 18 photoemission values from three groups, mostly of simple oxides on GaN. A change of insulator within one group's values was 0.63 eV off, against 1.03 eV for predicting no change, but among the metal oxides alone it was hardly better than predicting no change. Barriers for electrons failed the same check (1.6 eV off, no better than no change), and oxynitrides, the interface's own dipole and the other properties are unchecked.", "properties": {"barrier for holes": {"bar": "missed, with an error in a change of 0.63 eV, where 0.5 was allowed and predicting no change gives 1.03", "least_change_taken_as_resolved": "0.65 eV"}}, "failed": {"barrier for electrons": "an error in a change of 1.63 eV, against a bar of 0.50 and 1.60 for predicting no change"}}, "known_limit": "Against 12 measured cases on GaN and SiC, ten of this method's conduction edges were within about 0.8 eV, as often high as low. MgO's was about 3 eV too low, and that of an oxide of Al and Ti 1.5 eV too high. So a change in the barrier for electrons between insulators was no better than predicting none. Where our DFT code holds a lanthanide's 4f shell in the core, it uses pslibrary's PAW files with an added f projector. That projector was set by agreement with VASP, so a repeat in VASP isn't wholly independent.", "caveats": ["The learned potential treated Sm as Y. DFT has Sm with its 4f shell in the core, so the edges leave out any 4f levels.", "By our own rule, a cell is partly crystallised if its cations' strongest Bragg peak is over half a perfect crystal's. Glassy ones have 0.15 to 0.4 of it, and some lie between.", "The hybrid's gaps of these glasses can miss those of real films by about 2 eV either way. Silica's is 9.9 eV against a measured 8.9 (Afanas'ev and Stesmans, 2000), and MgO's barriers on GaN are 2.3 eV for holes and 0.1 for electrons, against a measured 1.2 and 2.8 (Supardan and colleagues, 2019)."], "quench_ps": 13.8, "partly_crystallised": false, "strongest_bragg_peak_of_the_cations": 0.3, "barriers_ev": {"electrons": 1.289, "holes": 0.951}, "r2scan_gap_at_one_k_point_ev": 2.227, "largest_force_left_ev_angstrom": 0.099, "structure_from_learned_potential": {"lattice_angstrom": [[9.567, 5.524, 0.0], [-9.567, 5.524, 0.0], [0.0, 0.0, 45.846]], "sites_fractional": [["Ga", 0.0076, 0.5056, 0.6107], ["Ga", 0.1696, 0.8344, 0.6128], ["Ga", 0.0039, 0.0039, 0.6131], ["Ga", 0.1703, 0.3347, 0.6103], ["Ga", 0.3373, 0.6731, 0.6137], ["Ga", 0.3347, 0.1702, 0.6127], ["Ga", 0.5037, 0.5045, 0.6113], ["Ga", 0.6696, 0.8354, 0.6108], ["Ga", 0.5041, 0.0061, 0.6123], ["Ga", 0.6705, 0.3375, 0.6121], ["Ga", 0.8336, 0.6685, 0.611], ["Ga", 0.8368, 0.1722, 0.6143], ["N", 0.1737, 0.673, 0.5976], ["N", 0.3349, 0.0025, 0.5986], ["N", 0.169, 0.1667, 0.5973], ["N", 0.3372, 0.5061, 0.5984], ["N", 0.503, 0.8378, 0.5983], ["N", 0.5027, 0.3369, 0.5983], ["N", 0.6684, 0.6689, 0.5969], ["N", 0.8366, 0.0049, 0.5991], ["N", 0.6714, 0.1712, 0.5985], ["N", 0.8372, 0.5039, 0.5979], ["N", 0.0027, 0.8357, 0.5988], ["N", 0.0023, 0.3347, 0.5978], ["Ga", 0.1681, 0.6679, 0.5554], ["Ga", 0.3335, 0.0003, 0.5559], ["Ga", 0.167, 0.166, 0.5553], ["Ga", 0.3339, 0.5014, 0.5556], ["Ga", 0.4997, 0.8336, 0.5557], ["Ga", 0.5, 0.3335, 0.5556], ["Ga", 0.6667, 0.6668, 0.5548], ["Ga", 0.8342, 0.0014, 0.556], ["Ga", 0.6677, 0.1672, 0.5558], ["Ga", 0.8336, 0.5003, 0.5553], ["Ga", 0.0009, 0.834, 0.5558], ["Ga", 0.9997, 0.3328, 0.5554], ["N", 0.0, 0.5, 0.5414], ["N", 0.1667, 0.8333, 0.5414], ["N", 0.0, 0.0, 0.5414], ["N", 0.1667, 0.3333, 0.5414], ["N", 0.3333, 0.6667, 0.5414], ["N", 0.3333, 0.1667, 0.5414], ["N", 0.5, 0.5, 0.5414], ["N", 0.6667, 0.8333, 0.5414], ["N", 0.5, 0.0, 0.5414], ["N", 0.6667, 0.3333, 0.5414], ["N", 0.8333, 0.6667, 0.5414], ["N", 0.8333, 0.1667, 0.5414], ["Ga", 0.0, 0.5, 0.4987], ["Ga", 0.1667, 0.8333, 0.4987], ["Ga", 0.0, 0.0, 0.4987], ["Ga", 0.1667, 0.3333, 0.4987], ["Ga", 0.3333, 0.6667, 0.4987], ["Ga", 0.3333, 0.1667, 0.4987], ["Ga", 0.5, 0.5, 0.4987], ["Ga", 0.6667, 0.8333, 0.4987], ["Ga", 0.5, 0.0, 0.4987], ["Ga", 0.6667, 0.3333, 0.4987], ["Ga", 0.8333, 0.6667, 0.4987], ["Ga", 0.8333, 0.1667, 0.4987], ["N", 0.1667, 0.6667, 0.4847], ["N", 0.3333, 1.0, 0.4847], ["N", 0.1667, 0.1667, 0.4847], ["N", 0.3333, 0.5, 0.4847], ["N", 0.5, 0.8333, 0.4847], ["N", 0.5, 0.3333, 0.4847], ["N", 0.6667, 0.6667, 0.4847], ["N", 0.8333, 1.0, 0.4847], ["N", 0.6667, 0.1667, 0.4847], ["N", 0.8333, 0.5, 0.4847], ["N", 0.0, 0.8333, 0.4847], ["N", 1.0, 0.3333, 0.4847], ["Ga", 0.1667, 0.6667, 0.442], ["Ga", 0.3333, 1.0, 0.442], ["Ga", 0.1667, 0.1667, 0.442], ["Ga", 0.3333, 0.5, 0.442], ["Ga", 0.5, 0.8333, 0.442], ["Ga", 0.5, 0.3333, 0.442], ["Ga", 0.6667, 0.6667, 0.442], ["Ga", 0.8333, 1.0, 0.442], ["Ga", 0.6667, 0.1667, 0.442], ["Ga", 0.8333, 0.5, 0.442], ["Ga", 0.0, 0.8333, 0.442], ["Ga", 1.0, 0.3333, 0.442], ["N", 0.0, 0.5, 0.4281], ["N", 0.1667, 0.8333, 0.4281], ["N", 0.0, 0.0, 0.4281], ["N", 0.1667, 0.3333, 0.4281], ["N", 0.3333, 0.6667, 0.4281], ["N", 0.3333, 0.1667, 0.4281], ["N", 0.5, 0.5, 0.4281], ["N", 0.6667, 0.8333, 0.4281], ["N", 0.5, 0.0, 0.4281], ["N", 0.6667, 0.3333, 0.4281], ["N", 0.8333, 0.6667, 0.4281], ["N", 0.8333, 0.1667, 0.4281], ["Ga", 0.0, 0.5, 0.3854], ["Ga", 0.1667, 0.8333, 0.3854], ["Ga", 0.0, 0.0, 0.3854], ["Ga", 0.1667, 0.3333, 0.3854], ["Ga", 0.3333, 0.6667, 0.3854], ["Ga", 0.3333, 0.1667, 0.3854], ["Ga", 0.5, 0.5, 0.3854], ["Ga", 0.6667, 0.8333, 0.3854], ["Ga", 0.5, 0.0, 0.3854], ["Ga", 0.6667, 0.3333, 0.3854], ["Ga", 0.8333, 0.6667, 0.3854], ["Ga", 0.8333, 0.1667, 0.3854], ["N", 0.1667, 0.6667, 0.3714], ["N", 0.3333, 1.0, 0.3714], ["N", 0.1667, 0.1667, 0.3714], ["N", 0.3333, 0.5, 0.3714], ["N", 0.5, 0.8333, 0.3714], ["N", 0.5, 0.3333, 0.3714], ["N", 0.6667, 0.6667, 0.3714], ["N", 0.8333, 1.0, 0.3714], ["N", 0.6667, 0.1667, 0.3714], ["N", 0.8333, 0.5, 0.3714], ["N", 0.0, 0.8333, 0.3714], ["N", 1.0, 0.3333, 0.3714], ["H", 0.3333, 1.0, 0.3492], ["H", 0.1667, 0.1667, 0.3492], ["H", 0.3333, 0.5, 0.3492], ["H", 0.5, 0.8333, 0.3492], ["H", 0.6667, 0.6667, 0.3492], ["H", 0.6667, 0.1667, 0.3492], ["H", 0.8333, 0.5, 0.3492], ["H", 0.0, 0.8333, 0.3492], ["H", 1.0, 0.3333, 0.3492], ["Ga", 0.0004, 0.5034, 0.001], ["Ga", 0.1635, 0.8334, 0.9991], ["Ga", 0.9967, 0.9998, 0.9997], ["Ga", 0.1609, 0.3297, 0.0012], ["Ga", 0.3264, 0.6603, 0.0038], ["Ga", 0.3308, 0.169, 0.9994], ["Ga", 0.5, 0.5001, 0.9989], ["Ga", 0.6638, 0.8311, 0.0006], ["Ga", 0.4913, 0.9943, 0.0027], ["Ga", 0.6642, 0.3378, 0.0012], ["Ga", 0.8334, 0.6665, 0.9981], ["Ga", 0.8301, 0.1678, 0.9997], ["N", 0.1657, 0.6701, 0.0152], ["N", 0.3288, 0.0008, 0.0139], ["N", 0.1625, 0.1641, 0.0145], ["N", 0.3317, 0.4958, 0.0144], ["N", 0.4976, 0.8305, 0.0147], ["N", 0.4963, 0.3339, 0.0144], ["N", 0.6666, 0.6668, 0.013], ["N", 0.8285, 0.9998, 0.0133], ["N", 0.6609, 0.1649, 0.0131], ["N", 0.8325, 0.5016, 0.0143], ["N", 0.9961, 0.8326, 0.0136], ["N", 0.9949, 0.3327, 0.0144], ["Ga", 0.1661, 0.6676, 0.0573], ["Ga", 0.3319, 0.0002, 0.0566], ["Ga", 0.1663, 0.166, 0.0566], ["Ga", 0.3336, 0.4986, 0.0569], ["Ga", 0.5004, 0.8331, 0.0574], ["Ga", 0.499, 0.3333, 0.0566], ["Ga", 0.6672, 0.6663, 0.0561], ["Ga", 0.8332, 0.0003, 0.0564], ["Ga", 0.6666, 0.167, 0.0565], ["Ga", 0.8335, 0.5008, 0.0566], ["Ga", 0.9993, 0.833, 0.0561], ["Ga", 0.9995, 0.3333, 0.0568], ["N", 0.0, 0.5, 0.0706], ["N", 0.1667, 0.8333, 0.0706], ["N", 0.0, 0.0, 0.0706], ["N", 0.1667, 0.3333, 0.0706], ["N", 0.3333, 0.6667, 0.0706], ["N", 0.3333, 0.1667, 0.0706], ["N", 0.5, 0.5, 0.0706], ["N", 0.6667, 0.8333, 0.0706], ["N", 0.5, 0.0, 0.0706], ["N", 0.6667, 0.3333, 0.0706], ["N", 0.8333, 0.6667, 0.0706], ["N", 0.8333, 0.1667, 0.0706], ["Ga", 0.0, 0.5, 0.1133], ["Ga", 0.1667, 0.8333, 0.1133], ["Ga", 0.0, 0.0, 0.1133], ["Ga", 0.1667, 0.3333, 0.1133], ["Ga", 0.3333, 0.6667, 0.1133], ["Ga", 0.3333, 0.1667, 0.1133], ["Ga", 0.5, 0.5, 0.1133], ["Ga", 0.6667, 0.8333, 0.1133], ["Ga", 0.5, 0.0, 0.1133], ["Ga", 0.6667, 0.3333, 0.1133], ["Ga", 0.8333, 0.6667, 0.1133], ["Ga", 0.8333, 0.1667, 0.1133], ["N", 0.1667, 0.6667, 0.1273], ["N", 0.3333, 1.0, 0.1273], ["N", 0.1667, 0.1667, 0.1273], ["N", 0.3333, 0.5, 0.1273], ["N", 0.5, 0.8333, 0.1273], ["N", 0.5, 0.3333, 0.1273], ["N", 0.6667, 0.6667, 0.1273], ["N", 0.8333, 1.0, 0.1273], ["N", 0.6667, 0.1667, 0.1273], ["N", 0.8333, 0.5, 0.1273], ["N", 0.0, 0.8333, 0.1273], ["N", 1.0, 0.3333, 0.1273], ["Ga", 0.1667, 0.6667, 0.1699], ["Ga", 0.3333, 1.0, 0.1699], ["Ga", 0.1667, 0.1667, 0.1699], ["Ga", 0.3333, 0.5, 0.1699], ["Ga", 0.5, 0.8333, 0.1699], ["Ga", 0.5, 0.3333, 0.1699], ["Ga", 0.6667, 0.6667, 0.1699], ["Ga", 0.8333, 1.0, 0.1699], ["Ga", 0.6667, 0.1667, 0.1699], ["Ga", 0.8333, 0.5, 0.1699], ["Ga", 0.0, 0.8333, 0.1699], ["Ga", 1.0, 0.3333, 0.1699], ["N", 0.0, 0.5, 0.1839], ["N", 0.1667, 0.8333, 0.1839], ["N", 0.0, 0.0, 0.1839], ["N", 0.1667, 0.3333, 0.1839], ["N", 0.3333, 0.6667, 0.1839], ["N", 0.3333, 0.1667, 0.1839], ["N", 0.5, 0.5, 0.1839], ["N", 0.6667, 0.8333, 0.1839], ["N", 0.5, 0.0, 0.1839], ["N", 0.6667, 0.3333, 0.1839], ["N", 0.8333, 0.6667, 0.1839], ["N", 0.8333, 0.1667, 0.1839], ["Ga", 0.0, 0.5, 0.2266], ["Ga", 0.1667, 0.8333, 0.2266], ["Ga", 0.0, 0.0, 0.2266], ["Ga", 0.1667, 0.3333, 0.2266], ["Ga", 0.3333, 0.6667, 0.2266], ["Ga", 0.3333, 0.1667, 0.2266], ["Ga", 0.5, 0.5, 0.2266], ["Ga", 0.6667, 0.8333, 0.2266], ["Ga", 0.5, 0.0, 0.2266], ["Ga", 0.6667, 0.3333, 0.2266], ["Ga", 0.8333, 0.6667, 0.2266], ["Ga", 0.8333, 0.1667, 0.2266], ["N", 0.1667, 0.6667, 0.2406], ["N", 0.3333, 1.0, 0.2406], ["N", 0.1667, 0.1667, 0.2406], ["N", 0.3333, 0.5, 0.2406], ["N", 0.5, 0.8333, 0.2406], ["N", 0.5, 0.3333, 0.2406], ["N", 0.6667, 0.6667, 0.2406], ["N", 0.8333, 1.0, 0.2406], ["N", 0.6667, 0.1667, 0.2406], ["N", 0.8333, 0.5, 0.2406], ["N", 0.0, 0.8333, 0.2406], ["N", 1.0, 0.3333, 0.2406], ["H", 0.3333, 1.0, 0.2628], ["H", 0.1667, 0.1667, 0.2628], ["H", 0.3333, 0.5, 0.2628], ["H", 0.5, 0.8333, 0.2628], ["H", 0.6667, 0.6667, 0.2628], ["H", 0.6667, 0.1667, 0.2628], ["H", 0.8333, 0.5, 0.2628], ["H", 0.0, 0.8333, 0.2628], ["H", 1.0, 0.3333, 0.2628], ["O", 0.8505, 0.1909, 0.6554], ["O", 0.3782, 0.3263, 0.7766], ["O", 0.9012, 0.1939, 0.9001], ["O", 0.1877, 0.3243, 0.6497], ["O", 0.5576, 0.563, 0.8142], ["O", 0.5764, 0.2319, 0.8995], ["Sm", 0.8588, 0.3811, 0.677], ["Sm", 0.6236, 0.163, 0.9387], ["O", 0.0346, 0.1498, 0.7255], ["Sm", 0.5469, 0.8796, 0.6801], ["O", 0.0095, 0.0085, 0.6534], ["O", 0.9845, 0.0014, 0.9596], ["Sm", 0.3441, 0.5493, 0.8738], ["O", 0.8384, 0.0147, 0.7885], ["O", 0.3388, 0.6624, 0.9631], ["O", 0.8242, 0.7967, 0.8375], ["O", 0.6541, 0.3953, 0.8485], ["Sm", 0.8313, 0.0043, 0.9299], ["O", 0.2528, 0.5821, 0.8357], ["Sm", 0.5741, 0.3466, 0.8013], ["Sm", 0.3402, 0.0066, 0.6792], ["O", 0.1829, 0.8039, 0.7997], ["O", 0.081, 0.014, 0.8446], ["Nb", 0.5589, 0.9142, 0.8713], ["Sm", 0.4087, 0.9654, 0.8082], ["Sm", 0.4291, 0.252, 0.8697], ["O", 0.2825, 0.3382, 0.847], ["Sm", 0.7817, 0.3024, 0.873], ["O", 0.6585, 0.8135, 0.6511], ["O", 0.8339, 0.6543, 0.9577], ["Sm", 0.6661, 0.813, 0.807], ["O", 0.5112, 0.5017, 0.9585], ["O", 0.6617, 0.4419, 0.7602], ["O", 0.6488, 0.1894, 0.7904], ["O", 0.5636, 0.7526, 0.8588], ["O", 0.6512, 0.983, 0.726], ["O", 0.4593, 0.1747, 0.7131], ["O", 0.9448, 0.7462, 0.763], ["O", 0.3959, 0.1608, 0.8249], ["Sm", 0.154, 0.008, 0.9334], ["Sm", 0.5146, 0.3376, 0.6792], ["Sm", 0.083, 0.1948, 0.8761], ["O", 0.3583, 0.8392, 0.705], ["O", 0.8238, 0.6859, 0.894], ["O", 0.5074, 0.0101, 0.6525], ["Sm", 0.67, 0.499, 0.9296], ["O", 0.8206, 0.171, 0.9584], ["Nb", 0.4717, 0.8065, 0.9419], ["O", 0.5188, 0.6771, 0.7018], ["O", 0.6414, 0.7533, 0.76], ["O", 0.1541, 0.8393, 0.9593], ["O", 0.3512, 0.1753, 0.6526], ["O", 0.4718, 0.965, 0.9605], ["Sm", 0.0207, 0.1846, 0.6773], ["Sm", 0.1797, 0.8441, 0.7498], ["O", 0.6436, 0.8308, 0.9579], ["Sm", 0.8749, 0.5384, 0.7434], ["Sm", 0.1075, 0.4251, 0.7465], ["O", 0.1865, 0.4029, 0.9031], ["Sm", 0.0709, 0.5819, 0.8205], ["O", 0.9549, 0.6231, 0.6981], ["O", 0.5144, 0.5148, 0.6529], ["O", 0.1161, 0.3143, 0.7913], ["O", 0.8129, 0.8297, 0.7012], ["O", 0.1395, 0.636, 0.7388], ["O", 0.3211, 0.177, 0.9594], ["Nb", 0.6751, 0.6792, 0.6782], ["O", 0.3375, 0.5554, 0.757], ["Sm", 0.3226, 0.3572, 0.9347], ["O", 0.6572, 0.3427, 0.9612], ["Sm", 0.3239, 0.493, 0.6774], ["O", 0.8729, 0.4472, 0.9105], ["O", 0.0022, 0.7146, 0.8451], ["O", 0.2514, 0.1849, 0.9012], ["Sm", 0.2456, 0.1704, 0.7355], ["O", 0.6608, 0.5345, 0.7036], ["Sm", 0.3372, 0.5015, 0.8026], ["O", 0.1536, 0.0256, 0.7748], ["O", 0.1652, 0.9645, 0.7113], ["O", 0.5009, 0.4734, 0.8934], ["O", 0.0273, 0.5176, 0.6497], ["O", 0.9681, 0.9818, 0.8983], ["Sm", 0.004, 0.8461, 0.8042], ["O", 0.4086, 0.919, 0.8583], ["Sm", 0.0074, 0.3614, 0.9334], ["Sm", 0.0025, 0.6637, 0.9315], ["O", 0.1166, 0.4309, 0.6981], ["O", 0.4044, 0.7335, 0.9051], ["O", 0.4758, 0.811, 0.798], ["O", 0.9369, 0.3636, 0.84], ["O", 0.1671, 0.8312, 0.6541], ["Sm", 0.1602, 0.6539, 0.6861], ["O", 0.6806, 0.3484, 0.6524], ["O", 0.1107, 0.8427, 0.8986], ["O", 0.4085, 0.9657, 0.7604], ["O", 0.6203, 0.9766, 0.9119], ["O", 0.6975, 0.0633, 0.8509], ["Sm", 0.4538, 0.7889, 0.7488], ["O", 0.3442, 0.6802, 0.6546], ["O", 0.9612, 0.4484, 0.7806], ["O", 0.8121, 0.681, 0.6515], ["O", 0.0273, 0.5269, 0.9618], ["Nb", 0.979, 0.8383, 0.8715], ["Sm", 0.8715, 0.233, 0.8014], ["Sm", 0.5289, 0.5239, 0.7433], ["O", 0.151, 0.3281, 0.9615], ["Sm", 0.6107, 0.1568, 0.7418], ["O", 0.8159, 0.3234, 0.7238], ["Sm", 0.996, 0.8326, 0.6794], ["Sm", 0.8266, 0.9527, 0.742], ["O", 0.3631, 0.369, 0.7107], ["Sm", 0.6664, 0.5978, 0.8569], ["Sm", 0.2116, 0.1814, 0.8083]]}, "structure_after_r2scan": {"lattice_angstrom": [[9.567, 5.524, 0.0], [-9.567, 5.524, 0.0], [0.0, 0.0, 45.846]], "sites_fractional": [["Ga", 0.0073, 0.5049, 0.6097], ["Ga", 0.166, 0.8301, 0.6119], ["Ga", 0.0086, 0.9987, 0.6111], ["Ga", 0.1587, 0.3254, 0.6092], ["Ga", 0.3358, 0.6696, 0.613], ["Ga", 0.3389, 0.1781, 0.6122], ["Ga", 0.5064, 0.5045, 0.6103], ["Ga", 0.6681, 0.8357, 0.6085], ["Ga", 0.5012, 0.004, 0.6107], ["Ga", 0.6755, 0.3358, 0.6118], ["Ga", 0.8313, 0.6679, 0.61], ["Ga", 0.8321, 0.1636, 0.6139], ["N", 0.1743, 0.6717, 0.5966], ["N", 0.3318, 0.0042, 0.599], ["N", 0.1708, 0.166, 0.5963], ["N", 0.3331, 0.4979, 0.599], ["N", 0.5002, 0.8361, 0.5972], ["N", 0.5091, 0.3391, 0.5977], ["N", 0.6666, 0.6691, 0.5958], ["N", 0.84, 0.0025, 0.5984], ["N", 0.6707, 0.1677, 0.5977], ["N", 0.8379, 0.5044, 0.5974], ["N", 0.0012, 0.8301, 0.5971], ["N", 0.9943, 0.3296, 0.5971], ["Ga", 0.1682, 0.6679, 0.555], ["Ga", 0.3325, 0.0005, 0.556], ["Ga", 0.1675, 0.1662, 0.5547], ["Ga", 0.3333, 0.5003, 0.5558], ["Ga", 0.499, 0.8334, 0.5551], ["Ga", 0.5013, 0.3338, 0.5554], ["Ga", 0.6667, 0.6667, 0.5541], ["Ga", 0.8352, 0.0017, 0.5556], ["Ga", 0.6679, 0.167, 0.5555], ["Ga", 0.8337, 0.5005, 0.5552], ["Ga", 0.0005, 0.8329, 0.5551], ["Ga", 0.9982, 0.3321, 0.5551], ["N", 0.0, 0.5, 0.5414], ["N", 0.1667, 0.8333, 0.5414], ["N", 0.0, 0.0, 0.5414], ["N", 0.1667, 0.3333, 0.5414], ["N", 0.3333, 0.6667, 0.5414], ["N", 0.3333, 0.1667, 0.5414], ["N", 0.5, 0.5, 0.5414], ["N", 0.6667, 0.8333, 0.5414], ["N", 0.5, 0.0, 0.5414], ["N", 0.6667, 0.3333, 0.5414], ["N", 0.8333, 0.6667, 0.5414], ["N", 0.8333, 0.1667, 0.5414], ["Ga", 0.0, 0.5, 0.4987], ["Ga", 0.1667, 0.8333, 0.4987], ["Ga", 0.0, 0.0, 0.4987], ["Ga", 0.1667, 0.3333, 0.4987], ["Ga", 0.3333, 0.6667, 0.4987], ["Ga", 0.3333, 0.1667, 0.4987], ["Ga", 0.5, 0.5, 0.4987], ["Ga", 0.6667, 0.8333, 0.4987], ["Ga", 0.5, 0.0, 0.4987], ["Ga", 0.6667, 0.3333, 0.4987], ["Ga", 0.8333, 0.6667, 0.4987], ["Ga", 0.8333, 0.1667, 0.4987], ["N", 0.1667, 0.6667, 0.4847], ["N", 0.3333, 1.0, 0.4847], ["N", 0.1667, 0.1667, 0.4847], ["N", 0.3333, 0.5, 0.4847], ["N", 0.5, 0.8333, 0.4847], ["N", 0.5, 0.3333, 0.4847], ["N", 0.6667, 0.6667, 0.4847], ["N", 0.8333, 1.0, 0.4847], ["N", 0.6667, 0.1667, 0.4847], ["N", 0.8333, 0.5, 0.4847], ["N", 0.0, 0.8333, 0.4847], ["N", 1.0, 0.3333, 0.4847], ["Ga", 0.1667, 0.6667, 0.442], ["Ga", 0.3333, 1.0, 0.442], ["Ga", 0.1667, 0.1667, 0.442], ["Ga", 0.3333, 0.5, 0.442], ["Ga", 0.5, 0.8333, 0.442], ["Ga", 0.5, 0.3333, 0.442], ["Ga", 0.6667, 0.6667, 0.442], ["Ga", 0.8333, 1.0, 0.442], ["Ga", 0.6667, 0.1667, 0.442], ["Ga", 0.8333, 0.5, 0.442], ["Ga", 0.0, 0.8333, 0.442], ["Ga", 1.0, 0.3333, 0.442], ["N", 0.0, 0.5, 0.4281], ["N", 0.1667, 0.8333, 0.4281], ["N", 0.0, 0.0, 0.4281], ["N", 0.1667, 0.3333, 0.4281], ["N", 0.3333, 0.6667, 0.4281], ["N", 0.3333, 0.1667, 0.4281], ["N", 0.5, 0.5, 0.4281], ["N", 0.6667, 0.8333, 0.4281], ["N", 0.5, 0.0, 0.4281], ["N", 0.6667, 0.3333, 0.4281], ["N", 0.8333, 0.6667, 0.4281], ["N", 0.8333, 0.1667, 0.4281], ["Ga", 0.0, 0.5, 0.3854], ["Ga", 0.1667, 0.8333, 0.3854], ["Ga", 0.0, 0.0, 0.3854], ["Ga", 0.1667, 0.3333, 0.3854], ["Ga", 0.3333, 0.6667, 0.3854], ["Ga", 0.3333, 0.1667, 0.3854], ["Ga", 0.5, 0.5, 0.3854], ["Ga", 0.6667, 0.8333, 0.3854], ["Ga", 0.5, 0.0, 0.3854], ["Ga", 0.6667, 0.3333, 0.3854], ["Ga", 0.8333, 0.6667, 0.3854], ["Ga", 0.8333, 0.1667, 0.3854], ["N", 0.1667, 0.6667, 0.3714], ["N", 0.3333, 1.0, 0.3714], ["N", 0.1667, 0.1667, 0.3714], ["N", 0.3333, 0.5, 0.3714], ["N", 0.5, 0.8333, 0.3714], ["N", 0.5, 0.3333, 0.3714], ["N", 0.6667, 0.6667, 0.3714], ["N", 0.8333, 1.0, 0.3714], ["N", 0.6667, 0.1667, 0.3714], ["N", 0.8333, 0.5, 0.3714], ["N", 0.0, 0.8333, 0.3714], ["N", 1.0, 0.3333, 0.3714], ["H", 0.3333, 1.0, 0.3492], ["H", 0.1667, 0.1667, 0.3492], ["H", 0.3333, 0.5, 0.3492], ["H", 0.5, 0.8333, 0.3492], ["H", 0.6667, 0.6667, 0.3492], ["H", 0.6667, 0.1667, 0.3492], ["H", 0.8333, 0.5, 0.3492], ["H", 0.0, 0.8333, 0.3492], ["H", 1.0, 0.3333, 0.3492], ["Ga", 0.0006, 0.5054, 0.0018], ["Ga", 0.1647, 0.8339, 0.9994], ["Ga", 0.9969, 0.9986, 0.0005], ["Ga", 0.16, 0.3272, 0.0019], ["Ga", 0.3255, 0.6567, 0.0037], ["Ga", 0.3361, 0.1696, 0.9995], ["Ga", 0.5028, 0.5008, 0.9998], ["Ga", 0.6636, 0.8293, 0.0011], ["Ga", 0.4893, 0.9894, 0.0046], ["Ga", 0.6685, 0.3404, 0.0023], ["Ga", 0.8353, 0.6672, 0.9984], ["Ga", 0.8269, 0.1652, 0.0001], ["N", 0.168, 0.6708, 0.0155], ["N", 0.3291, 0.0005, 0.0148], ["N", 0.1661, 0.163, 0.0144], ["N", 0.3317, 0.4933, 0.0148], ["N", 0.4968, 0.8261, 0.0154], ["N", 0.4991, 0.3345, 0.0149], ["N", 0.6685, 0.6671, 0.0138], ["N", 0.8284, 0.9988, 0.0138], ["N", 0.6586, 0.1629, 0.0138], ["N", 0.8346, 0.5038, 0.0154], ["N", 0.9979, 0.8327, 0.0141], ["N", 0.9939, 0.3319, 0.0144], ["Ga", 0.1666, 0.6679, 0.0574], ["Ga", 0.3313, 0.0002, 0.057], ["Ga", 0.1669, 0.1657, 0.0566], ["Ga", 0.3336, 0.4984, 0.0571], ["Ga", 0.5002, 0.8321, 0.0578], ["Ga", 0.4992, 0.3333, 0.0568], ["Ga", 0.6676, 0.6664, 0.0564], ["Ga", 0.833, 1.0, 0.0566], ["Ga", 0.6663, 0.1669, 0.0568], ["Ga", 0.8339, 0.5015, 0.0571], ["Ga", 0.9994, 0.8328, 0.0562], ["Ga", 0.9991, 0.3334, 0.0568], ["N", 0.0, 0.5, 0.0706], ["N", 0.1667, 0.8333, 0.0706], ["N", 0.0, 0.0, 0.0706], ["N", 0.1667, 0.3333, 0.0706], ["N", 0.3333, 0.6667, 0.0706], ["N", 0.3333, 0.1667, 0.0706], ["N", 0.5, 0.5, 0.0706], ["N", 0.6667, 0.8333, 0.0706], ["N", 0.5, 0.0, 0.0706], ["N", 0.6667, 0.3333, 0.0706], ["N", 0.8333, 0.6667, 0.0706], ["N", 0.8333, 0.1667, 0.0706], ["Ga", 0.0, 0.5, 0.1133], ["Ga", 0.1667, 0.8333, 0.1133], ["Ga", 0.0, 0.0, 0.1133], ["Ga", 0.1667, 0.3333, 0.1133], ["Ga", 0.3333, 0.6667, 0.1133], ["Ga", 0.3333, 0.1667, 0.1133], ["Ga", 0.5, 0.5, 0.1133], ["Ga", 0.6667, 0.8333, 0.1133], ["Ga", 0.5, 0.0, 0.1133], ["Ga", 0.6667, 0.3333, 0.1133], ["Ga", 0.8333, 0.6667, 0.1133], ["Ga", 0.8333, 0.1667, 0.1133], ["N", 0.1667, 0.6667, 0.1273], ["N", 0.3333, 1.0, 0.1273], ["N", 0.1667, 0.1667, 0.1273], ["N", 0.3333, 0.5, 0.1273], ["N", 0.5, 0.8333, 0.1273], ["N", 0.5, 0.3333, 0.1273], ["N", 0.6667, 0.6667, 0.1273], ["N", 0.8333, 1.0, 0.1273], ["N", 0.6667, 0.1667, 0.1273], ["N", 0.8333, 0.5, 0.1273], ["N", 0.0, 0.8333, 0.1273], ["N", 1.0, 0.3333, 0.1273], ["Ga", 0.1667, 0.6667, 0.1699], ["Ga", 0.3333, 1.0, 0.1699], ["Ga", 0.1667, 0.1667, 0.1699], ["Ga", 0.3333, 0.5, 0.1699], ["Ga", 0.5, 0.8333, 0.1699], ["Ga", 0.5, 0.3333, 0.1699], ["Ga", 0.6667, 0.6667, 0.1699], ["Ga", 0.8333, 1.0, 0.1699], ["Ga", 0.6667, 0.1667, 0.1699], ["Ga", 0.8333, 0.5, 0.1699], ["Ga", 0.0, 0.8333, 0.1699], ["Ga", 1.0, 0.3333, 0.1699], ["N", 0.0, 0.5, 0.1839], ["N", 0.1667, 0.8333, 0.1839], ["N", 0.0, 0.0, 0.1839], ["N", 0.1667, 0.3333, 0.1839], ["N", 0.3333, 0.6667, 0.1839], ["N", 0.3333, 0.1667, 0.1839], ["N", 0.5, 0.5, 0.1839], ["N", 0.6667, 0.8333, 0.1839], ["N", 0.5, 0.0, 0.1839], ["N", 0.6667, 0.3333, 0.1839], ["N", 0.8333, 0.6667, 0.1839], ["N", 0.8333, 0.1667, 0.1839], ["Ga", 0.0, 0.5, 0.2266], ["Ga", 0.1667, 0.8333, 0.2266], ["Ga", 0.0, 0.0, 0.2266], ["Ga", 0.1667, 0.3333, 0.2266], ["Ga", 0.3333, 0.6667, 0.2266], ["Ga", 0.3333, 0.1667, 0.2266], ["Ga", 0.5, 0.5, 0.2266], ["Ga", 0.6667, 0.8333, 0.2266], ["Ga", 0.5, 0.0, 0.2266], ["Ga", 0.6667, 0.3333, 0.2266], ["Ga", 0.8333, 0.6667, 0.2266], ["Ga", 0.8333, 0.1667, 0.2266], ["N", 0.1667, 0.6667, 0.2406], ["N", 0.3333, 1.0, 0.2406], ["N", 0.1667, 0.1667, 0.2406], ["N", 0.3333, 0.5, 0.2406], ["N", 0.5, 0.8333, 0.2406], ["N", 0.5, 0.3333, 0.2406], ["N", 0.6667, 0.6667, 0.2406], ["N", 0.8333, 1.0, 0.2406], ["N", 0.6667, 0.1667, 0.2406], ["N", 0.8333, 0.5, 0.2406], ["N", 0.0, 0.8333, 0.2406], ["N", 1.0, 0.3333, 0.2406], ["H", 0.3333, 1.0, 0.2628], ["H", 0.1667, 0.1667, 0.2628], ["H", 0.3333, 0.5, 0.2628], ["H", 0.5, 0.8333, 0.2628], ["H", 0.6667, 0.6667, 0.2628], ["H", 0.6667, 0.1667, 0.2628], ["H", 0.8333, 0.5, 0.2628], ["H", 0.0, 0.8333, 0.2628], ["H", 1.0, 0.3333, 0.2628], ["O", 0.8222, 0.1463, 0.6557], ["O", 0.3824, 0.3397, 0.7764], ["O", 0.8835, 0.1876, 0.901], ["O", 0.1347, 0.287, 0.6482], ["O", 0.5804, 0.5803, 0.8123], ["O", 0.5702, 0.2468, 0.9025], ["Sm", 0.8883, 0.369, 0.6775], ["Sm", 0.5855, 0.154, 0.9423], ["O", 0.0497, 0.1699, 0.7267], ["Sm", 0.5897, 0.9358, 0.6809], ["O", 0.039, 0.9895, 0.6502], ["O", 0.9831, 0.0005, 0.9607], ["Sm", 0.34, 0.5517, 0.8742], ["O", 0.8751, 0.0181, 0.7923], ["O", 0.3325, 0.6428, 0.963], ["O", 0.8265, 0.8284, 0.8429], ["O", 0.6611, 0.3949, 0.8486], ["Sm", 0.8203, 0.9951, 0.9308], ["O", 0.2498, 0.5979, 0.837], ["Sm", 0.5779, 0.3504, 0.801], ["Sm", 0.326, 0.0196, 0.6746], ["O", 0.1652, 0.8036, 0.7998], ["O", 0.0923, 0.0203, 0.8451], ["Nb", 0.5471, 0.91, 0.8735], ["Sm", 0.3999, 0.9648, 0.81], ["Sm", 0.4199, 0.2544, 0.8693], ["O", 0.2867, 0.3519, 0.8467], ["Sm", 0.7734, 0.2924, 0.8745], ["O", 0.6543, 0.8261, 0.6484], ["O", 0.8398, 0.6646, 0.9585], ["Sm", 0.6683, 0.8348, 0.8104], ["O", 0.5182, 0.506, 0.96], ["O", 0.6475, 0.4067, 0.7541], ["O", 0.6443, 0.1808, 0.7934], ["O", 0.5538, 0.7514, 0.8595], ["O", 0.6732, 0.0022, 0.7285], ["O", 0.4614, 0.1758, 0.7111], ["O", 0.926, 0.7678, 0.7572], ["O", 0.3933, 0.1671, 0.8233], ["Sm", 0.1585, 0.0172, 0.9337], ["Sm", 0.5551, 0.3615, 0.6809], ["Sm", 0.0677, 0.2082, 0.8744], ["O", 0.3739, 0.8668, 0.7038], ["O", 0.8339, 0.7017, 0.8972], ["O", 0.5017, 0.0201, 0.6502], ["Sm", 0.6753, 0.5008, 0.9289], ["O", 0.8038, 0.1596, 0.9598], ["Nb", 0.4623, 0.798, 0.9436], ["O", 0.5251, 0.6994, 0.7011], ["O", 0.6488, 0.7692, 0.7617], ["O", 0.1618, 0.8455, 0.9599], ["O", 0.3685, 0.2198, 0.6519], ["O", 0.4517, 0.9427, 0.9636], ["Sm", 0.9909, 0.1199, 0.6779], ["Sm", 0.1853, 0.858, 0.7486], ["O", 0.6342, 0.8222, 0.959], ["Sm", 0.8775, 0.5435, 0.743], ["Sm", 0.0969, 0.4162, 0.7452], ["O", 0.1728, 0.4056, 0.9044], ["Sm", 0.0564, 0.5829, 0.8233], ["O", 0.9539, 0.5954, 0.6964], ["O", 0.5272, 0.5272, 0.652], ["O", 0.1183, 0.3345, 0.7915], ["O", 0.821, 0.8754, 0.6943], ["O", 0.1395, 0.6425, 0.7395], ["O", 0.3535, 0.1798, 0.9589], ["Nb", 0.6623, 0.6963, 0.6759], ["O", 0.341, 0.5607, 0.7544], ["Sm", 0.3242, 0.3694, 0.9353], ["O", 0.6815, 0.355, 0.9629], ["Sm", 0.3063, 0.4576, 0.6715], ["O", 0.873, 0.4526, 0.9096], ["O", 0.9639, 0.7046, 0.845], ["O", 0.2467, 0.1978, 0.9015], ["Sm", 0.264, 0.1874, 0.7347], ["O", 0.6942, 0.5826, 0.7038], ["Sm", 0.3491, 0.5317, 0.8021], ["O", 0.1522, 0.0307, 0.7735], ["O", 0.1524, 0.9716, 0.7094], ["O", 0.5036, 0.4818, 0.8932], ["O", 0.0434, 0.5144, 0.6477], ["O", 0.9721, 0.9921, 0.8984], ["Sm", 0.9876, 0.8531, 0.8034], ["O", 0.4019, 0.9269, 0.8615], ["Sm", 0.9916, 0.3556, 0.9362], ["Sm", 0.0083, 0.673, 0.9299], ["O", 0.1247, 0.4384, 0.6971], ["O", 0.3967, 0.7368, 0.9063], ["O", 0.4571, 0.7949, 0.798], ["O", 0.9508, 0.3403, 0.8441], ["O", 0.1602, 0.8169, 0.6527], ["Sm", 0.1854, 0.6633, 0.6852], ["O", 0.705, 0.3471, 0.6514], ["O", 0.1236, 0.8585, 0.8965], ["O", 0.411, 0.9766, 0.7612], ["O", 0.6063, 0.9778, 0.9135], ["O", 0.6838, 0.042, 0.8489], ["Sm", 0.4597, 0.799, 0.7466], ["O", 0.3464, 0.6661, 0.6527], ["O", 0.9399, 0.4534, 0.7842], ["O", 0.8021, 0.6838, 0.6491], ["O", 0.0256, 0.5345, 0.9631], ["Nb", 0.9838, 0.8568, 0.872], ["Sm", 0.8727, 0.2305, 0.8025], ["Sm", 0.5397, 0.5407, 0.7435], ["O", 0.1426, 0.3124, 0.9626], ["Sm", 0.6185, 0.1712, 0.7433], ["O", 0.8465, 0.3269, 0.727], ["Sm", 0.976, 0.7971, 0.6806], ["Sm", 0.8542, 0.9472, 0.7439], ["O", 0.3873, 0.3878, 0.7093], ["Sm", 0.6816, 0.6054, 0.8576], ["Sm", 0.2037, 0.1934, 0.8069]]}, "definitions": "The barrier for holes is the channel's valence edge less the insulator's, and that for electrons is the insulator's conduction edge less the channel's. By our own rule, the glass's valence edge passes over one filled level for every 20 anions, which in oxides usually puts it 0.2 to 0.7 eV under the highest, and with nitrogen can put it further. Its conduction edge passes over up to as many empty levels that are spread over fewer than ten atoms.", "run_times": ["r²SCAN and HSE06 on the channel's crystal in our DFT code (4 atoms): 11 s on 16 vCPUs (Intel Xeon).", "melt, quench and vibrations of the glass with PET-MAD, 6 runs (99 atoms): 1,096 to 3,102 s each on 4 vCPUs (AMD EPYC, Intel Xeon).", "r²SCAN relaxation of the glass in our DFT code, 6 runs (99 atoms): 190 to 900 s each on 16 vCPUs (AMD EPYC, Intel Xeon).", "levels of the glass in our DFT code, once with HSE06 and twice with dielectric-dependent PBE0, 6 runs (99 atoms): 248 to 520 s each on 16 vCPUs (AMD EPYC, Intel Xeon).", "melt and quench of the insulator on the channel with PET-MAD, 10 runs (281 atoms): 1,235 to 3,147 s each on 16 vCPUs (AMD EPYC).", "r²SCAN relaxation of the stack in our DFT code, 10 runs (371 atoms): 451 to 1,126 s each on 16 vCPUs (AMD EPYC, Intel Xeon)."]}